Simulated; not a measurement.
{"fragment": "SiH3SiHSiH3", "formula": "Si3H7", "covered_by": "Cl*, 7 in the cell, or 7.2 a nm²", "face": "CsCl-type RuSi(110)", "about": "Part of a network of reactions for the thermal atomic layer deposition of RuSi on itself. The slab was cut from the crystal at rev-vdW-DF2's lattice (a = 2.931 Å), and is 6.3 Å thick, with its lowest 50% of atoms held and Ru and Si outermost. In rev-vdW-DF2 it had the lowest surface energy of 8 endings of 5 low-index faces that aren't polar, each in its smallest cell, at chemical potentials midway between those of the film's equilibria with its two neighbouring solids. In rev-vdW-DF2's tests of this slab with Cl, CO and an adatom, a finer k-mesh than the energies' moved an energy of adsorption by up to 0.03 eV (1.5%), a wider cell (where the site was the same) by 0.02 eV (1.1%), and more held layers by 0.04 eV (2.2%), where the percentages are of those energies' mean size. The film is taken to be this form of the crystal, though it may grow in another, or be amorphous.", "method": "Plane-wave PAW DFT in our DFT code. rev-vdW-DF2 made the structures and vibrations, from starts that learned potentials proposed, and r²SCAN+rVV10, optB88-vdW and RPBE are single points on those structures. optB88-vdW is close kin to rev-vdW-DF2, so their agreement shows little. RPBE has no dispersion, so it binds large fragments too weakly, to the slab and to each other. A star marks what is adsorbed. Energies are electronic, with no zero-point energy unless they say so. PET-MAD ran with D3 dispersion. The slab is Ru32Si32, with its lowest 32 atoms held, in a cell of 0.97 nm² by 25 Å, with a dipole correction. Its k-mesh is 2×2 shifted for structures and 3×3 for energies, which are extrapolated from a Gaussian smearing of 0.2 eV. Each energy had a search for lower electronic states. rev-vdW-DF2's also tested for a magnet, and the other methods have spin only where it found one. In a bond or a structure the slab's atoms are marked (s) and the layer's (l), and z is from the slab's highest atom under the layer alone. Atoms count as bonded within 1.22 times the sum of their covalent radii plus 0.1 Å, and hollows of different stacking aren't told apart. Wavenumbers are with the slab held still, so by the reduced mass the stretch of a bond to one of its atoms is too low, by up to about half where that atom is much the lighter. The layer is held still too, so the stretch of a heavy atom's bond to one of its light atoms can be several times too low. The layer's copies are spectators, and whatever the equation names is added to them. Every structure has that same count, which stay whole on the slab but are arranged anew, and its energy is taken against the layer alone, as its own search arranged it, which needn't be the lowest way. What is added can squeeze the spectators into the rest of a small cell, which can cost more than on a wide face at this coverage. Only a metal atom that is added, bare or in a complex, may bond to spectators, and not if one of its ligands is their like. Any other bond to one counts as another species, and so as another step. Whether such a layer would form, or last at a process's temperature, isn't tested here.", "the_layer_alone_in_rev-vdW-DF2": {"copies_by_their_bonds": {"Cl to 1 Ru and 1 Si": 4, "Cl to 1 Ru": 1, "Cl to 2 Ru and 1 Si": 1, "Cl to 1 Si": 1}}, "known_errors": ["Against 9 binding energies of H, O and small molecules on Ru, Rh and Ir, derived from measurements, the mean absolute error was 0.33 eV (29% of the mean size) in rev-vdW-DF2, 0.49 (43%) in r²SCAN+rVV10, 0.33 (29%) in optB88-vdW and 0.29 (25%) in RPBE. In rev-vdW-DF2, all of them were too strong. RPBE's error is mostly that of NH₃ and two alkanes, which it binds too weakly or not at all. In rev-vdW-DF2, 7 differences between them of over 0.2 eV (0.61 on average) were 25% off, and 100% had the right sign. So rev-vdW-DF2 missed our pass mark (0.2 eV and 25%, with differences under 50% off and 85% right in sign). Trends between faces are barely tested. No measured case had a halogen, a precursor or a large ligand, or was on Mo or a compound.", "That check is of clean faces. Among spectators only two values were checked, water's binding among O on Ru and CO's barrier to burning among O on Rh (with 0.44 of a layer, against the measured 0.5), and the mean absolute error was 0.18 eV (20% of the mean size) in rev-vdW-DF2, 0.33 (37%) in r²SCAN+rVV10, 0.18 (21%) in optB88-vdW and 0.27 (30%) in RPBE. These are too few for a pass.", "A lower arrangement may exist. A fragment that is no step's reactant has seldom had such a start.", "Of 161 random states and tops on covered faces, a search twice as long from another seed found one lower by over 0.1 eV for 29 (18%), by 1.12 eV at most, and only a higher one for 25. It found one for 1 of the 2 that had none.", "In 14 random cases with no spin in the narrower cells, VASP's r²SCAN+rVV10 gave the saddles' heights over their two ends within 0.008 eV of this program's on average (1.0% of their mean size), and 0.04 eV at worst."], "search": "The learned potential PET-MAD relaxed 128 starts, and then 64 changes to the lowest. One more had DFT's state on the clean face, held while the spectators settled. Some were set aside, as it bonded to a spectator (38 starts); a spectator rose out of contact with the slab (20 starts); it broke up (12 starts); one of the slab's atoms left its site (1 start). Another learned potential relaxed the lowest again. DFT relaxed 6 of the proposed structures.", "reaction": "3 SiH4(g) → SiH3SiHSiH3* + 2.5 H2(g)", "its_energy_eV": {"covered": {"rev-vdW-DF2": -1.77, "r²SCAN+rVV10": -1.7, "optB88-vdW": -1.72, "RPBE": -0.05, "range": "1.72 eV, 131% of their mean size (0.07 eV without RPBE)", "signs": "agree"}, "clean": {"rev-vdW-DF2": -3.13, "r²SCAN+rVV10": -3.45, "optB88-vdW": -2.6, "RPBE": -1.67}}, "rise_from_the_clean_face_eV": {"rev-vdW-DF2": 1.36, "r²SCAN+rVV10": 1.75, "optB88-vdW": 0.88, "RPBE": 1.62, "range": "0.87 eV, 62% of their mean size (0.87 eV without RPBE)", "signs": "agree"}, "in_rev-vdW-DF2": {"bonded": "Si to 2 Ru and 1 Si (×2); H to 1 Ru (×3)", "bonded_on_the_clean_face": "Si to 2 Ru and 1 Si (×2); H to 1 Ru (×3); Si to 2 Ru", "bonds_to_the_slab_Å": {"Si1–Si(s)": [2.38], "Si1–Ru(s)": [2.48, 2.5], "H2–Ru(s)": [1.68], "H3–Ru(s)": [1.68], "Si5–Ru(s)": [2.4, 2.57], "Si5–Si(s)": [2.41], "H6–Ru(s)": [1.68]}, "own_bonds_Å": {"Si1–H2": 1.79, "Si1–H3": 1.79, "Si1–H4": 1.49, "Si1–Si5": 2.74, "Si5–H6": 1.8, "Si5–Si7": 2.36, "Si7–H8": 1.49, "Si7–H9": 1.49, "Si7–H10": 1.49}, "bader_charge_e": 0.5, "bader_charges_e": {"Si1": 1.31, "Si5": 0.4, "Si7": 2.21}, "work_function_eV": {"the_layer_alone": 5.92, "with_it": 5.36}, "wavenumbers_cm-1": "76 91 168 173 187 191 217 244 319 483 496 506 508 510 532 554 606 822 876 888 900 904 928 1736 1771 1778 2155 2171 2179 2182", "to_the_nearest_spectators_Å": ["H3–Cl(l) 2.90", "H6–Cl(l) 2.91", "H2–Cl(l) 2.91"], "structure_Å": "Si1 0.00 0.00 1.20; H2 1.71 0.52 1.08; H3 0.14 -1.78 1.09; H4 0.20 -0.11 2.67; Si5 -2.11 1.74 1.21; H6 -3.72 0.94 1.08; Si7 -2.51 1.94 3.53; H8 -1.48 1.15 4.26; H9 -2.42 3.39 3.87; H10 -3.88 1.42 3.81; Si(s) -1.07 0.82 -0.76; Ru(s) 1.61 0.71 -0.58; Ru(s) -0.08 -1.72 -0.57; Ru(s) -3.69 0.83 -0.60; Ru(s) -1.94 3.20 -0.69; Cl(l) -0.97 -4.39 1.73; Cl(l) -5.91 -0.87 1.71; Cl(l) 3.84 2.39 1.71"}, "doubts": ["Some of these results are doubtful; see the notes after them."], "notes_on_the_results": {"doubts": ["SiH3SiHSiH3*, with the layer, moves an atom of the slab by about 0.82 Å, so it doesn't simply lie on the face as that was cut.", "In rev-vdW-DF2 2 of 6 starts of SiH3SiHSiH3* didn't stay as they were. The lowest of those became SiH3SiH* + SiH3*, 1.25 eV below the given state, which may be short-lived.", "In rev-vdW-DF2 1 of 6 starts of SiH3SiHSiH3* on the clean face didn't stay as they were. The lowest of those became SiH3SiHSiH2* + H*, 0.81 eV above the given state, which may be short-lived."]}, "run_times": ["a search for a fragment's layers with the learned potential PET-MAD (80 atoms): 1,948 s on 16 vCPUs (AMD EPYC).", "anneals by molecular dynamics, and relaxations with a learned potential, and not DFT (71 atoms): 162 s on one shared H100.", "relaxations with a learned potential, and not DFT, 2 runs (71 to 81 atoms): 1 to 2 s each on one shared H100.", "rev-vdW-DF2 relaxation of a slab in our DFT code, 11 runs (71 to 81 atoms): 51 to 320 s each on 16 vCPUs (AMD EPYC, Intel Xeon).", "rev-vdW-DF2 single point on a slab in our DFT code, with a search for lower electronic states, 4 runs (71 to 81 atoms): 20 to 295 s each on 16 vCPUs (AMD EPYC, Intel Xeon).", "a search for a fragment's poses with the learned potential PET-MAD (74 atoms): 534 s on 16 vCPUs (AMD EPYC).", "a search for a fragment's poses among spectators with the learned potential PET-MAD (81 atoms): 454 s on 16 vCPUs (AMD EPYC).", "a search for spectators' places around a held fragment with the learned potential PET-MAD (81 atoms): 179 s on 16 vCPUs (AMD EPYC).", "r²SCAN+rVV10 single point on a slab in our DFT code, with a search for lower electronic states, 2 runs (71 to 81 atoms): 83 to 141 s each on 16 vCPUs (AMD EPYC, Intel Xeon).", "optB88-vdW single point on a slab in our DFT code, with a search for lower electronic states, 2 runs (71 to 81 atoms): 33 to 141 s each on 16 vCPUs (AMD EPYC, Intel Xeon).", "RPBE single point on a slab in our DFT code, with a search for lower electronic states, 2 runs (71 to 81 atoms): 23 to 29 s each on 16 vCPUs (AMD EPYC).", "rev-vdW-DF2 force constants of an adsorbate by finite differences in our DFT code, 2 runs (81 atoms): 382 to 701 s each on 16 vCPUs (Intel Xeon)."]}